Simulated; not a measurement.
{"material": "amorphous Ge₂₀Te₅₀Se₂₅S₅", "nominal_atomic_percent": {"Ge": 20.0, "S": 5.0, "Se": 25.0, "Te": 50.0}, "how_its_cells_were_made": "A learned potential (a NEP) cooled 6 melts of about 100 atoms (starting temperature 1200 K) at 0.7 K/ps, under 0.3 GPa, and another, PET-MAD, annealed them. VASP, in r²SCAN+rVV10 without spin, then relaxed each glass's atoms and volume at 0 K. The melts were cooled under a load, which was chosen to bring six trial glasses near their measured densities. So fast a quench leaves more disorder than a real glass has, and the composition may really crystallise or unmix.", "cell": "Number 1 of 6. One cell's values scatter about the glass's.", "atoms_in_the_cell": {"Ge": 20, "S": 5, "Se": 25, "Te": 50}, "structure": {"method": "A learned potential's quench, last relaxed in r²SCAN+rVV10 by our DFT code.", "cubic_cell_side_angstrom": 15.081, "positions_angstrom": {"Ge": [[4.82, 1.74, 13.22], [2.98, 2.88, 10.19], [14.0, 3.21, 14.96], [2.23, 11.47, 7.84], [9.41, 14.69, 7.18], [0.25, 3.49, 11.4], [6.68, 13.71, 13.9], [0.57, 11.29, 12.9], [12.06, 9.93, 12.88], [12.01, 0.87, 2.0], [4.28, 14.92, 1.14], [12.26, 4.68, 10.12], [5.15, 2.88, 3.12], [9.98, 13.04, 12.53], [12.74, 12.84, 14.91], [3.56, 10.68, 11.0], [11.63, 2.09, 8.67], [0.2, 11.58, 5.0], [3.93, 2.25, 6.86], [1.82, 14.57, 5.98]], "S": [[12.06, 13.76, 12.99], [5.22, 13.02, 0.35], [14.14, 5.36, 11.12], [3.23, 0.96, 14.57], [12.7, 3.96, 8.05]], "Se": [[13.82, 10.72, 11.5], [2.47, 11.1, 5.5], [9.51, 1.94, 7.6], [2.06, 12.47, 11.47], [15.02, 13.92, 4.63], [11.94, 13.57, 1.93], [1.68, 1.9, 6.02], [7.43, 4.77, 8.73], [6.11, 12.9, 11.74], [11.34, 2.68, 10.98], [5.64, 3.18, 5.42], [6.97, 0.95, 13.76], [1.4, 13.67, 8.19], [6.11, 0.91, 2.21], [12.13, 10.57, 0.08], [5.49, 10.71, 12.4], [2.39, 4.4, 11.92], [2.62, 14.33, 2.58], [4.44, 1.14, 10.93], [14.26, 1.72, 1.76], [8.85, 13.08, 14.64], [4.37, 11.1, 8.79], [0.81, 2.15, 9.52], [13.16, 0.43, 8.07], [3.88, 4.1, 8.39]], "Te": [[9.38, 5.9, 7.73], [7.36, 10.5, 1.74], [11.31, 1.27, 4.45], [0.64, 9.52, 8.58], [14.26, 4.06, 4.15], [10.7, 10.48, 4.24], [1.42, 7.41, 4.22], [7.2, 7.72, 1.66], [11.69, 7.04, 2.91], [5.71, 7.76, 14.25], [14.65, 1.66, 13.04], [2.58, 3.31, 2.89], [7.93, 7.05, 12.68], [9.16, 7.51, 4.11], [3.59, 5.91, 5.04], [7.91, 13.37, 8.92], [3.57, 8.75, 2.16], [2.8, 5.03, 0.69], [0.16, 5.5, 0.15], [9.23, 14.87, 10.86], [1.79, 10.87, 1.43], [12.03, 7.35, 13.18], [7.93, 4.23, 12.73], [13.79, 10.86, 7.08], [9.49, 11.04, 6.66], [4.29, 14.4, 5.07], [5.02, 0.12, 7.75], [10.49, 1.65, 0.04], [6.5, 8.94, 6.37], [14.69, 6.15, 5.96], [0.23, 13.18, 14.7], [14.62, 10.13, 2.9], [1.8, 9.22, 13.93], [11.57, 4.15, 14.88], [7.05, 12.3, 5.81], [11.49, 4.06, 3.98], [6.02, 6.73, 9.9], [8.29, 4.85, 4.28], [8.38, 14.54, 4.8], [9.93, 10.63, 11.54], [10.7, 6.76, 10.06], [5.32, 4.26, 13.78], [7.49, 8.8, 9.08], [2.49, 8.36, 11.22], [9.8, 7.53, 14.91], [5.26, 10.53, 3.51], [6.88, 4.46, 1.86], [12.65, 8.5, 5.2], [11.66, 13.47, 7.5], [4.06, 7.88, 6.96]]}}, "density": {"method": "The volume that VASP's r²SCAN+rVV10 gave after the learned potential's quench.", "known_error": "It was about 4% under the measured density in 32 chalcogenide glasses and films.", "g_per_cm3": 4.83}, "thermal_conductivity": {"method": "Calculated by the harmonic theory of Allen and Feldman, in r²SCAN+rVV10 without spin, by our plane-wave PAW DFT code. That relaxed the cell's atoms again at its volume, to 0.003 eV/Å, and found its force constants by perturbation theory, at 300 eV and Γ. They were interpolated to 4×4×4 wavevectors, with the long-ranged forces of the Born charges. A mode's diffusivity sums its couplings to the others by the heat flux, and we gave that sum's delta function a Gaussian's standard deviation of 0.32 meV, which is four spacings of the lower half of the modes. The modes have Bose–Einstein statistics, and the structure is frozen at every temperature. Anharmonicity, the long free paths of sound waves, any electrons' heat and a film's interfaces are left out.", "known_error": "It usually reads low, and it failed its check on changes. For about 35 chalcogenide glasses and films at room temperature, it gave a median of about 0.75 of the measured value, and 0.6 to 1.15 for eight in ten. Most bulk selenides read about 0.7, as did Ge₂Sb₂Te₅, the best-measured film, while one laboratory's films and two Te-rich glasses mostly read high. It followed the changes among bulk Ge–Ga–Se glasses, but among like tellurides it did worse than assuming none. Other temperatures are unchecked, and many such glasses soften or crystallise below 600 K.", "at_300_k_w_per_m_k": 0.121, "along_x_y_and_z_at_300_k_w_per_m_k": [0.129, 0.111, 0.123], "by_temperature_w_per_m_k": {"100 K": 0.113, "150 K": 0.117, "200 K": 0.119, "250 K": 0.12, "300 K": 0.121, "400 K": 0.121, "500 K": 0.122, "600 K": 0.122}}, "dielectric_response": {"method": "Perturbation theory in r²SCAN+rVV10 by our DFT code, on one shifted k-point, with the ions' part from the harmonic modes at Γ. One soft mode can dominate that part in a cell.", "known_error": "These weren't checked against measurements, and defect levels in a quenched cell's gap can inflate them. In 99 chalcogenide cells the electronic constant was a median 6% above that of a method in VASP, and the static one 9%. In this cell, the program warned that the k-points may be too few for this response.", "electronic_dielectric_constant": 10.9, "static_dielectric_constant": 19.9, "mean_born_charges_e": {"Ge": 2.56, "S": -1.91, "Se": -1.44, "Te": -0.11}}, "run_times": ["r²SCAN+rVV10 relaxation, perturbation theory with a field and Allen–Feldman sums in our DFT code (100 atoms): 2,832 s on 16 vCPUs (AMD EPYC)."]}